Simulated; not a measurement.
{"formula": "C22H30O4S2Si2", "space_group": "P-1", "property": "band gap", "method": {"name": "HSE06, without phonons or spin–orbit coupling, but for the values that name the coupling", "program": "dft", "known_error": ""}, "notes": ["Coordinates of k are in the reciprocal axes of the conventional cell."], "caution": "The crystal's structure or ground state is in some doubt; see the notes after the results.", "structure": {"cell": {"a": 5.631, "b": 9.516, "c": 11.12, "alpha": 86.59, "beta": 82.04, "gamma": 86.68}, "sites": [["H", "2i", -0.083, 0.1806, 0.175], ["H", "2i", 0.0771, 0.0313, 0.7101], ["H", "2i", 0.0262, 0.3425, 0.4616], ["H", "2i", 0.1876, 0.5019, 0.0345], ["H", "2i", 0.0787, 0.8383, 0.1307], ["H", "2i", 0.2597, 0.6795, 0.8847], ["H", "2i", 0.3357, 0.7427, 0.7337], ["H", "2i", 0.2895, 0.4253, 0.3957], ["H", "2i", 0.2497, 0.2469, 0.367], ["H", "2i", 0.4063, 0.4975, 0.1356], ["H", "2i", 0.3295, 0.3399, 0.0776], ["H", "2i", 0.3818, 0.9125, 0.5691], ["H", "2i", 0.3414, 0.7222, 0.1001], ["H", "2i", 0.4338, 0.7043, 0.471], ["H", "2i", 0.3032, 0.8782, 0.0046], ["Si", "2i", 0.0196, 0.4082, 0.2408], ["C", "2i", 0.0396, 0.0165, 0.619], ["C", "2i", 0.1847, 0.7208, 0.8036], ["C", "2i", 0.1767, 0.9307, 0.4188], ["C", "2i", 0.158, 0.3505, 0.38], ["C", "2i", 0.1744, 0.4331, 0.7216], ["C", "2i", 0.2127, 0.949, 0.539], ["C", "2i", 0.2577, 0.4422, 0.1099], ["C", "2i", 0.2698, 0.8308, 0.0968], ["C", "2i", 0.328, 0.3444, 0.684], ["C", "2i", 0.3624, 0.856, 0.3375], ["C", "2i", 0.4876, 0.7405, 0.3767], ["O", "2i", 0.3156, 0.0987, 0.8544], ["O", "2i", 0.3383, 0.0733, 0.1829], ["S", "2i", 0.4308, 0.9284, 0.1849]], "relaxed_in": "r²SCAN+rVV10", "starting_structure": "a measured one from the Crystallography Open Database"}, "values": {"band_gap_eV": 3.25, "gap_type": "direct", "valence_top_at": "zone-boundary point k = (0.5, 0, 0)", "conduction_bottom_at": "zone-boundary point k = (0.5, 0, 0)", "least_direct_gap_eV": 3.25, "band_gap_with_spin_orbit_eV": 3.25}, "ground_state": {"method": "r²SCAN+rVV10", "program": "dft", "energy_above_hull_meV_per_atom": 332, "band_gap_eV": 2.57, "magnetic_order": "none"}, "notes_on_the_results": {"notes": ["Spin–orbit coupling doesn't change the gap in r²SCAN on this structure, and so is taken not to change HSE06's.", "The remaining notes are on the crystal's structure and ground state.", "The crystal's relaxation moved far from the starting structure.", "Its volume ends 6% smaller and its cell's b ends 8% shorter than in the measured structure from which it began. The calculation leaves out thermal and zero-point expansion."]}, "run_times": {"this_property": ["HSE06 single point with band energies (60 atoms, 16 k-points, bands at 4 k-points): 56 s on 32 vCPUs (Intel Xeon).", "r²SCAN single point, 2 runs (60 atoms): 5 s (16 k-points) and 12 s (72 k-points) on 16 vCPUs (AMD EPYC).", "r²SCAN single point with band energies, 2 runs (60 atoms, 16 k-points): 7 s (bands at 14 k-points) and 15 s (bands at 74 k-points) on 16 vCPUs (AMD EPYC).", "r²SCAN+SOC single point with band energies (60 atoms, 16 k-points, with a search for the band edges over many further k-points): 35 s on 16 vCPUs (Intel Xeon).", "Together these used 50 vCPU-minutes.", "Of these, the runs added for a study of the band edges with spin–orbit coupling (methods run: r²SCAN, r²SCAN+SOC) used 20 vCPU-minutes.", "A calculation may also rest on runs that weren't added for it."]}}